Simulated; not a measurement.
{"formula": "LaRh2Sn", "space_group": "R-3m", "property": "relaxed structure and formation energy", "method": {"name": "r²SCAN", "program": "dft", "known_error": "On alloys and other crystals with few anions or none in our tests, it missed measured formation enthalpies by 0.05 eV per atom and volumes by 1.5% on average. Its competing phases and elements may have used any of our builds. Put on one zero, their energies agreed within 0.13 meV per atom in nine of ten, but about one magnetic run in fifty ended in another state."}, "notes": ["A learned potential took the relaxation's first steps, and DFT finished it. No distortion of lower symmetry was looked for, except any that an order of spins or orbitals brings, so the crystal may be unstable against one.", "The values with spin–orbit coupling rest on a further run, with no atom moved. All the others leave it out.", "The hull is built from a list of measured and predicted phases of these elements, in the same method. Most of those were relaxed by a learned potential and then loosely by DFT, which in a few left the potential's cell as it was.", "In our tests the cohesive energies of 22 transition metals missed by 0.4 eV per atom on average, and a compound carries its elements' errors in proportion.", "The states at the Fermi level are averaged over about 0.1 eV.", "The formation energy is relative to double hcp La, fcc Rh and grey Sn.", "r²SCAN puts grey tin, the reference for Sn, about 0.1 eV per atom too far below white tin, the metal (against the real difference in Mehl et al., arXiv:2010.07168). So a metal's formation energy can be about 0.1 eV too high for each Sn atom, as our fit to measured intermetallics also finds, with a wide scatter. That changes its energy above the hull only where elemental Sn is a competing phase."], "structure": {"cell": {"a": 4.553, "c": 14.427}, "sites": [["La", "3a", 0, 0, 0], ["Rh", "6c", 0, 0, 0.2049], ["Sn", "3b", 0, 0, 0.5]], "relaxed_in": "r²SCAN", "before_relaxation": {"source": "a calculated one from the Alexandria database", "space_group": "R-3m", "cell": {"a": 4.583, "c": 14.286}, "sites": [["La", "3a", 0, 0, 0], ["Rh", "6c", 0, 0, 0.2091], ["Sn", "3b", 0, 0, 0.5]]}}, "values": {"formation_energy_eV_per_atom": -0.749, "energy_above_hull_meV_per_atom": 49, "cohesive_energy_eV_per_atom": 5.27, "band_gap_eV": 0.0, "states_at_fermi_level_per_eV_per_atom": 0.48, "unenhanced_sommerfeld_coefficient_mJ_per_K2_per_mol_of_atoms": 1.13, "density_g_per_cm3": 8.91, "volume_Å3_per_atom": 21.58, "magnetic_order": "none", "formation_energy_with_spin_orbit_eV_per_atom": -0.748, "band_gap_with_spin_orbit_eV": 0.0, "states_at_fermi_level_with_spin_orbit_per_eV_per_atom": 0.49, "dimensions_of_bonding": 3, "is_polar": false, "nearest_neighbours_Å": {"Rh–Sn": 2.69, "La–Rh": 2.96}, "neighbours": {"La": "8 Rh (2 at 2.96 and 6 at 3.22 Å) and 6 Sn at 3.56 Å", "Rh": "3 Sn at 2.69 Å, 3 Rh at 2.85 Å and 4 La (1 at 2.96 and 3 at 3.22 Å)", "Sn": "6 Rh at 2.69 Å and 6 La at 3.56 Å [distorted icosahedron]"}, "lowest_mixture_of_other_formulas": [{"formula": "LaRh3Sn2", "space_group": "P6mm", "share_of_atoms": 0.5, "formation_energy_eV_per_atom": -0.762, "structure_is_by_analogy": true}, {"formula": "LaRh2", "space_group": "Fd-3m", "share_of_atoms": 0.25, "formation_energy_eV_per_atom": -0.731, "structure_is_from": "the Materials Project"}, {"formula": "LaRhSn", "space_group": "P-62m", "share_of_atoms": 0.25, "formation_energy_eV_per_atom": -0.937, "structure_is_from": "the Materials Project"}], "energy_above_that_mixture_meV_per_atom": 49}, "notes_on_the_results": {"notes": ["Another structure of this formula, one from Alexandria in space group P6_3/mmc, lies 10 meV per atom below the crystal. That structure has a formation energy of −0.759 eV per atom and 21.2 Å³ per atom, and is listed with 8 atoms in its primitive cell. On its own mesh of k-points, that structure's gap is zero in r²SCAN.", "No lower state came from starting with parallel spins."]}, "run_times": {"relaxation_and_ground_state": ["The learned potential PET-MAD, first guess at the structure, which DFT may not use (4 atoms): 14 s on 4 vCPUs (AMD EPYC).", "r²SCAN single point, 4 runs (4 atoms): from 4 s (432 k-points, light settings) to 9 s (100 k-points, spin-polarised) on 4 vCPUs, summing to 24 s.", "r²SCAN relaxation (4 atoms, 448 k-points, 5 steps): 12 s on 4 vCPUs (AMD EPYC).", "r²SCAN relaxation (4 atoms, 2,700 k-points, 6 steps): 19 s on 16 vCPUs (Intel Xeon).", "r²SCAN single point with band energies (4 atoms, 675 k-points, bands at 292 k-points): 23 s on 4 vCPUs (Intel Xeon).", "r²SCAN single point with density of states (4 atoms, 2,000 k-points): 13 s on 4 vCPUs (AMD EPYC).", "r²SCAN+SOC single point with density of states (4 atoms, 2,000 k-points): 22 s on 16 vCPUs (Intel Xeon).", "Together these used 17 vCPU-minutes."]}}